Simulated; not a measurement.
{"formula": "SrMg2Pd", "space_group": "Cmcm", "property": "surface energy and work function", "of": {"face": "(0 1 0)", "termination": "Sr, with 2 Mg at 1.29 Å beneath it as cut"}, "method": {"name": "r²SCAN on a slab", "program": "dft", "known_error": "In our r²SCAN tests, work functions were 0.2 eV too low on average and up to 0.7 (37 faces of 16 crystals), and five elements' mean surface energies within 21% of measurement; compounds' are untested."}, "notes": ["The surface stress is rough: in our test on one face of a metal, it went from 0.8 to 1.9 N/m with the mesh and the thickness.", "The cut breaks 22.3 Sr–Mg (3.66 Å) and 5.6 Sr–Pd (3.18 Å) bonds per nm², for the two new faces together.", "The slab is bare and stoichiometric. A learned potential (PET-OMat) chose its cut and starting positions, from which r²SCAN relaxed it. A reconstruction may have been missed, and no other thickness was tried."], "structure": {"cell": {"a": 4.366, "b": 11.33, "c": 8.205}, "sites": [["Sr", "4c", 0, 0.0529, 0.25], ["Mg", "8f", 0, 0.3333, 0.0606], ["Pd", "4c", 0, 0.7721, 0.25]], "relaxed_in": "r²SCAN", "starting_structure": "a calculated one from the Materials Project", "slab": {"atoms": 24, "thickness_A": 17.0, "surface_cell": {"a": 4.37, "b": 8.21, "gamma": 90.0}}}, "values": {"surface_energy_J_per_m2": 0.61, "work_function_eV": 2.48, "tensile_surface_stress_averaged_over_directions_N_per_m": 0.5, "outer_atoms_move_out_from_slab_middle_A": {"Sr": -0.08}}, "ground_state": {"method": "r²SCAN", "program": "dft", "energy_above_hull_meV_per_atom": 0, "magnetic_order": "none"}, "run_times": {"this_property": ["The learned potential PET-OMat, first guess at the structure, which DFT may not use (8 atoms): 7 s on 4 vCPUs (Intel Xeon).", "The learned potential PET-OMat, screening and relaxations of candidate slabs, 3 runs (at most 112 atoms): from 22 s (1 face) to 2.3 min (13 faces) on 16 vCPUs (AMD EPYC), summing to 3.1 min.", "r²SCAN relaxation in a fixed cell, 3 runs (cell with vacuum): from 18 s (16 atoms, 81 k-points, 3 steps) to 56 s (40 atoms, 20 k-points, 4 steps) on 16 vCPUs (AMD EPYC), summing to 95 s.", "r²SCAN single point, 6 runs: from 8 s (8 atoms, 1,050 k-points) to 42 s (40 atoms, 35 k-points, cell with vacuum) on 16 vCPUs, summing to 2.1 min.", "Together these used 1.8 vCPU-hours.", "These runs were for 3 cuts of its faces together."]}}